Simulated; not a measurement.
{"formula": "BiOCl", "space_group": "P4/nmm", "property": "the optical frequencies, with the atoms that move in each", "method": {"name": "lattice dynamics at Γ, starting from the crystal as relaxed in PBE0", "program": "our DFT code", "run_in": "PBE0", "as_run": ["Our DFT code calculated the vibrations at Γ by perturbation theory in PBE0, for the relaxed crystal."], "in_general": "The harmonic frequencies at the zone centre of the primitive cell are calculated in the ground state's own method and magnetic order, for a metal or an insulator. They leave out the longitudinal shift, anharmonicity and the rest of the zone, so they can't show that a crystal is stable. Against 15 or more crystals' measurements, r²SCAN's and HSE06's highest frequency was typically 2 or 3% off, more if soft. Our DFT code gives the force constants, or VASP the forces on displaced atoms, from which our own scripts take them. The scripts impose the crystal's symmetry and the acoustic sum rule, and find the modes."}, "notes": ["Our DFT code calculated the vibrations at Γ by perturbation theory in PBE0, for the relaxed crystal."], "values": {"lowest_optical_vibration_at_Γ_in_cm⁻¹": 63, "highest_vibration_at_Γ_without_the_longitudinal_shift_in_cm⁻¹": 508}, "structure": {"origin_choice": 2, "cell": {"a": 3.87, "c": 7.909}, "sites": [["Bi", "2c", 0.25, 0.25, 0.1584], ["O", "2a", 0.75, 0.25, 0], ["Cl", "2c", 0.25, 0.25, 0.6681]], "relaxed_in": "PBE0", "starting_structure": "a measured one from the Crystallography Open Database"}, "notes_on_the_results": {"notes": ["Optical vibrations at Γ in cm⁻¹, each with the element that has the largest share of its kinetic energy: 63 (×2, 98% Bi), 71 (×2, 78% Cl), 120 (×2, 98% Cl), 140 (85% Cl), 141 (60% Bi), 195 (60% Cl), 283 (×2, 90% O), 402 (100% O), 454 (×2, 100% O), 508 (94% O). In a polar crystal these are the transverse frequencies.", "Each element's frequency in cm⁻¹, if one of its atoms moved in every primitive cell, all in step, with the other atoms held, as a root mean square over sites and directions: Bi 97, O 399 and Cl 130. That leaves out the forces between an atom and its own copies, the nearest 3.9 Å away, so an atom that moved alone could be far faster. The root mean square of all the frequencies at Γ, with the three acoustic ones as zero, is 249 cm⁻¹."]}, "run_times": {"this_calculation": ["Our DFT code, PBE0 DFPT Γ-point phonons with their ground state (6 atoms, 72 k-points): 3.9 min on 16 vCPUs (AMD EPYC)."]}}